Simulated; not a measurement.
{"title": "On bare wurtzite ZnO(10-10), one Zn atom takes 1 OCH₃", "sort": "removal by an acid", "process": "A model of a step in thermal atomic layer etching. Materials and reagents are varied systematically, so this pair needn't be a known or workable etch.", "surface": "bare wurtzite ZnO(10-10). The reacting atom is one of the top Zn atoms, chosen for its low coordination. It starts with 3 O as neighbours.", "notation": "Each energy is that of its equation's right side less the left, so it's negative where energy is released. What isn't in square brackets is a gas.", "series": [{"series": "On oxides, a metal atom takes 1 OCH₃", "what_changes": "the surface", "here": "bare wurtzite ZnO(10-10)"}, {"series": "On bare wurtzite ZnO(10-10), one Zn atom takes 1 of an anionic ligand", "what_changes": "the ligand", "here": "OCH₃"}, {"series": "On bare wurtzite ZnO(10-10), one Zn atom takes one OCH₃ after another", "what_changes": "their number", "here": 1}], "method": {"slab": "The slab was cut from the bulk crystal, with 4 bilayers, of which the lowest 2 are held. Its back is bare and relaxed. For this record DFT relaxed all but the 64 held atoms of the slab's 128 (Zn₆₄O₆₄), in a periodic cell of 12.23 by 12.23 Å at 116° (1.34 nm²) that is 30 Å high.", "dft": "Plane-wave PAW DFT in our DFT code, with a cutoff of 570 eV (around which the plane waves fade out), the Γ point alone, Gaussian smearing of 0.02 eV and a dipole correction. Each gas is one molecule in a box, at the same cutoff. Structures were converged on r²SCAN+rVV10's own forces, to 0.03 eV/Å unless a doubt says otherwise, by our optimiser, in which a learned potential only chooses the next point. Each energy is then a single point with a search for lower electronic states, magnetic ones included. The values in HSE06-D3(BJ), rev-vdW-DF2, RPBE and ωB97M-V are such single points on r²SCAN+rVV10's structures, and not those methods' own minima or saddles. RPBE has no dispersion term, so can put a state that dispersion binds, as it does a large adsorbed molecule, far too high.", "search": "Each changed surface was searched with the potential PET-MAD-S 1.6, learned from r²SCAN without spin, with D3(BJ) added, in 432 relaxations from random starts, short hot dynamics, ligands placed anew, hops of anions and hops of protons. Only forms in which every ligand is whole and bonded to the reacting atom, and no other metal atom has moved by over 1.6 Å, were counted. Those counts include a deeper search, from new starts and with more moves of anions, for the surface with 1 OCH₃ on its Zn atom and 1 H on its O atoms. Molecules' shapes and spins were searched with the learned potential OrbMol-v2. DFT relaxed the lowest one or few of each, and its own lowest is given. A lower form may exist."}, "known_errors": ["This sort missed our check against whether acetylacetone etches oxide powders continuously, a little or not at all, which tests only an order. Over 9 cases, the energy of an atom's whole removal from one flat face in r²SCAN+rVV10 put 7 of 20 like pairs (35%) in the measured order, where the mark was 75% and chance gives 50%. So these energies alone don't tell which oxides an acid etches. No other acid was tested. Split afterwards, 4 of 6 pairs of one valence were right, but only 3 of the other 14. The likely reason is that these energies lack the entropy of the gas that is used up, and so favour a metal that takes more ligands.", "A search with twice the effort and another seed led DFT to a form of one of the changed surfaces over 0.1 eV lower in 11 of 46 repeated cases (by up to 1.33 eV). Those repeats were made without any deeper search. On halides, slabs with 1.5 to 2.1 times the atoms changed 12 cases' energies by 0.076 eV on average (2.1% of their mean size), and by at most 0.22. VASP, on the same structures and where it found the same total moments, changed 26 cases' energies by 0.035 eV on average (1.3% of their mean size), and by at most 0.18. A finer k-mesh changed 24 cases' energies by 0.007 eV on average (0.2% of their mean size), and by at most 0.08.", "With two or more ligands on the atom, one search alone can miss a far lower form. ", "Molecules and crystals passed our check of the changes between like cases, against measured or tabulated enthalpies, which include the vibrations that these energies lack. r²SCAN+rVV10's mean errors, with their shares of the enthalpies' mean size, were 0.17 eV (5%) for 19 sublimations of halides, 0.10 eV (9%) for 13 gaseous dimers and adducts, 0.31 eV (33%) for 9 gas reactions that each exchange two to four F for Cl (half of it from InF₃ alone) and 0.33 eV (35%) for 4 reactions that form gaseous acetylacetonates. In the first two groups its values mostly lie above the enthalpies. On r²SCAN+rVV10's structures the four shares were 4, 8, 50 and 52% in HSE06-D3(BJ); 11, 10, 39 and 46% in rev-vdW-DF2; 43, 42, 41 and 53% in RPBE; 4, 5, 35 and 24% in ωB97M-V.", "Energies are electronic ones, extrapolated to no smearing, with no zero-point, thermal or entropy terms and no spin–orbit coupling. They hold for this slab and coverage, and the slab's size wasn't varied for this case.", "These are differences between minima. No barrier was calculated, nor any decomposition of the ligands, and each gas is the one written molecule, though some would condense or form larger ones."], "values": [{"quantity": "energy to take up the last ligand from its acid", "definition": "[the starting surface] + CH₃OH → [the surface with 1 OCH₃ on its Zn atom and 1 H on its O atoms]", "eV": {"r²SCAN+rVV10": -1.39, "HSE06-D3(BJ)": -1.25, "rev-vdW-DF2": -1.22, "RPBE": -0.63, "ωB97M-V": -1.42}, "agreement": "The 4 methods with dispersion agree on the sign, and span 0.20 eV, or 14% of r²SCAN+rVV10's value. RPBE, without dispersion, has the same sign as r²SCAN+rVV10."}], "notes": ["With 1 OCH₃, 1 of the surface's own O has changed site. That state's energy includes this, on which the methods can differ much."], "states": {"about": "All of these are r²SCAN+rVV10's, unless a key names another method. An atom's number is its place in the cell, and a bonded neighbour is any atom within about 1.3 times the sum of the covalent radii. A slab's gap and edges are those of the whole thin slab at its k-points, surface states and underside included, so they aren't the material's own. The dipole is the whole cell's, and is positive where its positive end is on top. Numbers differ from state to state. Positions are those of the reacting atom, its ligands and their bonded neighbours, or of the atoms around a vacancy, with the vacuum along +z.", "each": [{"state": "the starting surface", "formula": "Zn₆₄O₆₄", "bonded_neighbours_Å": {"Zn115": "O123 1.84, O107 1.91, O110 1.91"}, "bonds_that_tie_it_to_the_surface_Å": {"Zn115": [1.84, 1.91, 1.91]}, "bader_charges_e": {"Zn115": 1.25}, "gap_eV": {"r²SCAN+rVV10": 1.26, "HSE06-D3(BJ)": 2.55}, "band_edges_from_the_vacuum_eV": {"r²SCAN+rVV10": {"highest_filled": -5.91, "lowest_empty": -4.65}, "HSE06-D3(BJ)": {"highest_filled": -6.72, "lowest_empty": -4.17}}, "dipole_e_Å": -0.02, "positions_Å": "O107 -3.77 9.94 14.35; O110 -5.47 7.20 14.35; Zn115 -3.92 8.13 14.97; O123 -2.39 7.18 15.32"}, {"state": "the surface with 1 OCH₃ on its Zn atom and 1 H on its O atoms", "formula": "Zn₆₄CH₄O₆₅", "other_starts_relaxed_by_dft_lie_higher_by_eV": [0.08, 0.08, 0.13, 0.36], "bonded_neighbours_Å": {"Zn115": "O110 1.95, O107 1.96, O123 1.97, O129 2.09", "H134": "O123 0.96"}, "bonds_that_tie_it_to_the_surface_Å": {"Zn115": [1.95, 1.96, 1.97]}, "ligands'_bonds_to_metal_atoms_Å": ["OCH₃: O129–Zn99 2.05, O129–Zn102 2.02, O129–Zn115 2.09"], "rise_from_its_starting_place_Å": 0.37, "bader_charges_e": {"Zn115": 1.31, "O129": -1.2, "sum over the ligands": -0.66}, "gap_eV": {"r²SCAN+rVV10": 1.28, "HSE06-D3(BJ)": 2.57}, "band_edges_from_the_vacuum_eV": {"r²SCAN+rVV10": {"highest_filled": -5.67, "lowest_empty": -4.39}, "HSE06-D3(BJ)": {"highest_filled": -6.5, "lowest_empty": -3.93}}, "dipole_e_Å": 0.17, "positions_Å": "Zn99 -1.02 8.33 14.36; Zn102 -2.78 5.47 14.41; O107 -3.78 9.95 14.13; O110 -5.39 7.25 14.48; Zn115 -4.11 8.45 15.34; O123 -3.53 9.70 16.75; O129 -2.42 7.22 15.35; C130 -1.97 6.98 16.70; H131 -1.02 6.42 16.69; H132 -1.82 7.92 17.21; H133 -2.71 6.37 17.23; H134 -4.26 10.18 17.14"}, {"state": "CH₃OH", "formula": "CH₄O", "bonded_neighbours_Å": {"H1": "O2 0.96"}, "bader_charges_e": {"H1": 0.56, "O2": -1.11}}]}, "run_times": ["r²SCAN+rVV10 relaxation in our DFT code, with the learned potential PET-MAD choosing the steps, 6 runs (128 to 134 atoms): 30 to 186 s each on 16 vCPUs (AMD EPYC, Intel Xeon, Intel Xeon 6975P-C).", "r²SCAN+rVV10 single point in our DFT code, with a search for lower electronic states, 6 runs (128 to 134 atoms): 71 to 204 s each on 16 vCPUs (AMD EPYC, Intel Xeon).", "search for low forms with the learned potential PET-MAD and D3(BJ), 3 runs (129 to 134 atoms): 893 to 2,432 s each on 16 vCPUs (AMD EPYC).", "search for low forms with the learned potential PET-MAD and D3(BJ), 2 runs (128 to 129 atoms): 1,570 to 2,413 s each on 32 vCPUs (AMD EPYC).", "rev-vdW-DF2 single point in our DFT code, with a search for lower electronic states, 2 runs (128 to 134 atoms): 40 to 97 s each on 16 vCPUs (AMD EPYC, Intel Xeon 6975P-C).", "RPBE single point in our DFT code, with a search for lower electronic states, 2 runs (128 to 134 atoms): 31 to 45 s each on 16 vCPUs (AMD EPYC).", "HSE06-D3(BJ) single point in our DFT code, with a search for lower electronic states (128 atoms): 13 s on one H200.", "ωB97M-V single point in our DFT code, with a search for lower electronic states, 2 runs (128 to 134 atoms): 30 to 41 s each on one H100.", "HSE06-D3(BJ) single point in our DFT code, with a search for lower electronic states (134 atoms): 19 s on one H100.", "search for a molecule's low forms with the learned potential OrbMol-v2 (6 atoms): 9 s on 8 vCPUs (Intel Xeon).", "r²SCAN+rVV10 relaxation of a molecule in our DFT code, with the learned potential OrbMol-v2 choosing the steps (6 atoms): 14 s on 16 vCPUs (AMD EPYC).", "r²SCAN+rVV10 single point of a molecule in our DFT code, with a search for lower electronic states (6 atoms): 38 s on 8 vCPUs (AMD EPYC).", "rev-vdW-DF2 single point of a molecule in our DFT code, with a search for lower electronic states (6 atoms): 20 s on 8 vCPUs (AMD EPYC).", "RPBE single point of a molecule in our DFT code, with a search for lower electronic states (6 atoms): 15 s on 8 vCPUs (AMD EPYC).", "HSE06-D3(BJ) single point of a molecule in our DFT code, with a search for lower electronic states (6 atoms): 24 s on 8 vCPUs (AMD EPYC).", "ωB97M-V single point of a molecule in our DFT code, with a search for lower electronic states (6 atoms): 80 s on 8 vCPUs (AMD EPYC)."]}